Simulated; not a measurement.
{"title": "Dissociative adsorption, on bare TiN(100): SiH₂Cl₂ dissociates at its bond to Cl", "sort": "dissociative adsorption", "process": "Steps of this sort occur in chemical vapour and atomic layer deposition. These molecules and this surface are one of many combinations that were calculated for comparison, and need not be a working process.", "equation": "SiH₂Cl₂ → SiH₂Cl* + Cl*", "notation": "A star marks what is bound to the surface.", "surface": "bare TiN(100)", "molecules": ["SiH₂Cl₂, dichlorosilane (DCS)"], "series": [{"series": "on several surfaces: SiH₂Cl₂ dissociates at its bond to Cl", "what_changes": "the surface", "here": "bare TiN(100)"}, {"series": "on bare TiN(100): SiH₂L₂ dissociates at its bond to L", "what_changes": "the ligand L", "here": "Cl"}, {"series": "on bare TiN(100): a precursor of Si dissociates at its bond to Cl", "what_changes": "the rest of the precursor", "here": "SiH₂Cl₂"}], "method": {"slab": "The slab was cut from the bulk crystal, with 4 atomic layers. The lowest 2 are held at the bulk's places. The cell has r²SCAN+rVV10's own lattice constants. For this record DFT relaxed all but the 52 held atoms of the slab's 104 (Ti₅₂N₅₂), in a periodic cell of 10.77 by 10.77 Å at 90° (1.16 nm²) that is 22.5 Å high.", "dft": "Plane-wave PAW DFT in our DFT code, with a cutoff of 510 eV (around which the plane waves fade out), a 3×3 mesh of k-points centred on Γ, Gaussian smearing of 0.2 eV and a dipole correction. Each gas is one molecule in a box, at the same cutoff. Structures were converged on r²SCAN+rVV10's own forces, to 0.03 eV/Å unless a doubt says otherwise, by our optimiser, in which a learned potential only chooses the next point. Each energy is then a single point with a search for lower electronic states, magnetic ones included. The values in rev-vdW-DF2 and RPBE are such single points on r²SCAN+rVV10's structures, and not those methods' own minima or saddles. RPBE has no dispersion term, so can put a state that dispersion binds, as it does a large adsorbed molecule, far too high.", "search": "Paths were searched with the potential PET-MAD (PET-MAD-S 1.6, learned from r²SCAN without spin), with D3(BJ) added. From 8 choices of reacting atoms it relaxed 224 poses with the bonds half made, tried to climb from 34 of them to saddles, and drove the bonds from 20 other starts, and found 31 paths, repeats included. The choices were of these sorts: with the molecule's Si brought to an N atom bonded to five Ti, and its Cl to a Ti atom bonded to five N; over one Ti atom; with the molecule's Si brought to a Ti atom bonded to five N, and its Cl to a Ti atom bonded to five N; with only the ligand brought to a Ti atom bonded to five N. A second learned potential made 184 further searches for saddles and relaxed 200 poses of the adsorbed gas. 7 of the lowest paths were then tried in DFT. The record gives one that runs downhill from the gas if there is one, and otherwise the lowest, preferring those without side reactions. Each saddle has a negative curvature in DFT, and was followed down on both sides. A lower path, or another reaction altogether, may exist. Any barrier between the gas and the path's start wasn't searched for in DFT.", "zero_point_terms": "They are harmonic, from the vibrations of 15 atoms at and around the reacting bonds, with all the others held. Each is for r²SCAN+rVV10's own states, and needn't suit a method whose value is between others. ", "warnings": "The optimiser's points go through the program's interface for dynamics, which can warn of a trajectory's energy whenever the search jumps to an unrelated structure. A real change of electronic state at a given structure shows against its single point, and is then listed as a doubt."}, "known_errors": ["This sort of step missed our check against measurements. Against 10 barriers from the gas to the dissociation of H₂, CH₄ and NH₃ on elemental metals, derived from experiments, r²SCAN+rVV10 was off by 0.34 eV on average (55% of their mean size), and too low in 9. Of 24 differences over 0.3 eV between those cases, r²SCAN+rVV10 had the right sign in 24, and was off by 0.26 eV (35%) on average. Most of the references are for a rigid face, where ours relaxes. That of H₂ on Ru is on the way in from the gas, where ours is a later saddle. No precursor was checked.", "In 97 random steps of this kind, searched with one potential, a second search with twice the tries found a path more than 0.1 eV lower, or one with no barrier, in 16, where barriers averaged 0.9 eV. Three slower ones hadn't ended, and neither search can find a mechanism that wasn't among its routes.", "On our structures, mostly of non-metals, VASP's single points repeated 133 of r²SCAN+rVV10's barriers to 0.008 eV on average (1% of their mean size), and 159 reaction energies to 0.012 eV (1%). A finer k-mesh moved such values by under 0.01 eV on average (under 1%), and by 0.17 eV at most.", "Reactions weren't tested so.", "Energies are electronic ones, extrapolated to no smearing, with no zero-point, thermal or entropy terms and no spin–orbit coupling. They hold for this slab and coverage, and the slab's size wasn't varied for this case."], "doubts": ["Some of these results are doubtful; see the notes after them."], "reacting_bonds": {"site_and_mechanism": "with the molecule's Si brought to an N atom bonded to five Ti, and its Cl to a Ti atom bonded to five N", "bonds_to_break": ["Si105–Cl108"], "pairs_that_the_search_drew_together": ["Si105–N100", "Cl108–Ti90"]}, "outcome": "One saddle was found on the path.", "values": [{"quantity": "barrier", "definition": "The energy of the saddle less that of the adsorbed complex. The path itself starts 0.07 eV above the latter, and no barrier between those two was calculated.", "eV": {"r²SCAN+rVV10": 0.36, "rev-vdW-DF2": 0.34, "RPBE": 0.26}, "agreement": "The slab's 2 methods with dispersion span 0.02 eV, or 6% of r²SCAN+rVV10's value.", "zero_point_term_to_add_eV": {"r²SCAN+rVV10": -0.02}}, {"quantity": "saddle's energy from the gas", "definition": "The energy of the saddle less that of the reactants apart. It's negative where the saddle lies below the gas's level.", "eV": {"r²SCAN+rVV10": -1.44, "rev-vdW-DF2": -1.16, "RPBE": -0.01}, "agreement": "The slab's 2 methods with dispersion agree on the sign, and span 0.28 eV, or 19% of r²SCAN+rVV10's value.", "zero_point_term_to_add_eV": {"r²SCAN+rVV10": 0.03}}, {"quantity": "reverse barrier", "definition": "The energy of the saddle less that of the path's end.", "eV": {"r²SCAN+rVV10": 0.22, "rev-vdW-DF2": 0.21, "RPBE": 0.3}, "agreement": "The slab's 2 methods with dispersion span 0.01 eV, or 5% of r²SCAN+rVV10's value.", "zero_point_term_to_add_eV": {"r²SCAN+rVV10": 0.0}}, {"quantity": "adsorption energy", "definition": "The energy of the adsorbed complex less that of the reactants apart. It's negative where the gas binds, before it reacts. Only places near the reacting sites were searched.", "eV": {"r²SCAN+rVV10": -1.8, "rev-vdW-DF2": -1.49, "RPBE": -0.26}, "agreement": "The slab's 2 methods with dispersion agree on the sign, and span 0.31 eV, or 17% of r²SCAN+rVV10's value. RPBE, without dispersion, has the same sign as r²SCAN+rVV10.", "zero_point_term_to_add_eV": {"r²SCAN+rVV10": 0.04}}, {"quantity": "reaction energy", "definition": "The energy of the path's end less that of the reactants apart. It's negative where the step releases energy. The product is the minimum in which this path ends, and may not be the lowest.", "eV": {"r²SCAN+rVV10": -1.66, "rev-vdW-DF2": -1.37, "RPBE": -0.31}, "agreement": "The slab's 2 methods with dispersion agree on the sign, and span 0.29 eV, or 17% of r²SCAN+rVV10's value. RPBE, without dispersion, has the same sign as r²SCAN+rVV10.", "zero_point_term_to_add_eV": {"r²SCAN+rVV10": 0.03}}, {"quantity": "reaction energy to the lowest product found", "definition": "The same equation's energy, to the lowest product of a separate search over sites and conformers, which a learned potential proposed and DFT relaxed. No path to that product was calculated. This case's series take this value. Its route or site, before it relaxed: with the molecule's Si brought to a Ti atom bonded to five N, and its Cl to a Ti atom bonded to five N. In it Ti82 is bonded to N95, N94, N69, N103, N104 and Si105; Ti86 is bonded to N94, N93, N99, N95, N73 and Cl108; Si105 is bonded to H107, H106, Cl109 and Ti82; Cl108 is bonded to Ti86.", "eV": {"r²SCAN+rVV10": -1.94, "rev-vdW-DF2": -1.61, "RPBE": -0.71}, "agreement": "The slab's 2 methods with dispersion agree on the sign, and span 0.33 eV, or 17% of r²SCAN+rVV10's value. RPBE, without dispersion, has the same sign as r²SCAN+rVV10."}], "rate_constants": {"about": "log₁₀ of rates in s⁻¹ over one saddle at one site, by harmonic transition-state theory. Each takes its method's energies, and r²SCAN+rVV10's quantum vibrations of the atoms that the zero-point terms cover, with those under 50 cm⁻¹ raised to that. The spread is that of the methods with dispersion. It isn't the whole error, since tunnelling, other paths, anharmonic motion and the other atoms' entropy are left out. None is given where a barrier is too low for the theory, or from a molecule that the method binds by under 3kT. They haven't been checked against measurements, and aren't rates of growth or etching.", "tables": [{"of": "From the adsorbed complex over the saddle. The molecule can desorb instead, so this doesn't rank gases by how readily they react. ", "rates": [{"celsius": 100, "log10_per_second": {"r²SCAN+rVV10": 8.5, "rev-vdW-DF2": 8.9, "RPBE": 10.0}, "spread_in_decades": 0.4}, {"celsius": 200, "log10_per_second": {"r²SCAN+rVV10": 9.6, "rev-vdW-DF2": 9.9, "RPBE": 10.7}, "spread_in_decades": 0.3}, {"celsius": 300, "log10_per_second": {"r²SCAN+rVV10": 10.3, "rev-vdW-DF2": 10.6, "RPBE": 11.3}, "spread_in_decades": 0.3}, {"celsius": 400, "log10_per_second": {"r²SCAN+rVV10": 10.8, "rev-vdW-DF2": 11.0, "RPBE": 11.6}, "spread_in_decades": 0.2}]}, {"of": "Backwards from the path's end over the saddle.", "rates": [{"celsius": 100, "log10_per_second": {"r²SCAN+rVV10": 9.3, "rev-vdW-DF2": 9.5, "RPBE": 8.2}, "spread_in_decades": 0.2}, {"celsius": 200, "log10_per_second": {"r²SCAN+rVV10": 9.9, "rev-vdW-DF2": 10.1, "RPBE": 9.0}, "spread_in_decades": 0.2}, {"celsius": 300, "log10_per_second": {"r²SCAN+rVV10": 10.3, "rev-vdW-DF2": 10.5, "RPBE": 9.6}, "spread_in_decades": 0.2}, {"celsius": 400, "log10_per_second": {"r²SCAN+rVV10": 10.6, "rev-vdW-DF2": 10.7, "RPBE": 10.0}, "spread_in_decades": 0.1}]}]}, "notes": ["Where two minima follow each other on the path, the saddle between them wasn't located. They can differ in conformation or in bonding.", "rev-vdW-DF2's values are less sure, since the program warned of the saddle and the path's end (density in vacuum).", "RPBE's values are less sure, since the program warned of the saddle, the path's end and the adsorbed complex (density in vacuum)."], "states": {"about": "All of these are r²SCAN+rVV10's, unless a key names another method. An atom's number is its place in the cell, and a bonded neighbour is any atom within about 1.3 times the sum of the covalent radii, which at a saddle can be a mere contact. Energies count from the surface before the step, with any arriving gas far away. An imaginary wavenumber is from DFT's curvature along a direction that the optimiser's model gave, so its size is a lower limit. Stiff vibrations are the harmonic ones above 1300 cm⁻¹, of the atoms around the reacting bonds alone. Where a molecule has no bound empty level, its LUMO is a state of its box. A d band's centre is taken from 10 eV below the Fermi level to 5 eV above. The dipole is the whole cell's, and is positive where its positive end is on top.", "in_order": [{"state": "the surface before the step", "is": "a minimum", "bonded_neighbours_Å": {"Ti90": "N77 2.00, N99 2.12, N100 2.12, N98 2.12, N103 2.12", "N100": "Ti87 2.12, Ti88 2.12, Ti91 2.12, Ti90 2.12, Ti65 2.16"}, "bader_charges_e": {"Ti90": 1.84, "N100": -1.78}, "work_function_eV": 2.79, "d_band_centres_from_the_fermi_level_eV": {"Ti90": 0.6}, "dipole_e_Å": -0.14}, {"state": "the arriving gas", "is": "a molecule of SiH₂Cl₂", "lengths_Å": {"Si105–Cl108": 2.04}, "stiff_vibrations_per_cm": [2266, 2280], "bonded_neighbours_Å": {"Si105": "H107 1.47, H106 1.47, Cl108 2.04, Cl109 2.04", "Cl108": "Si105 2.04"}, "bader_charges_e": {"Si105": 2.91, "Cl108": -0.78}, "homo_lumo_gap_eV": {"r²SCAN+rVV10": 7.38}}, {"state": "the adsorbed complex", "is": "a minimum off the path, the lowest that was found with the gas whole, which may lie at another site", "energy_eV": -1.8, "lengths_Å": {"Si105–Cl108": 2.22, "Si105–N94": 1.73, "Cl109–Ti80": 2.63}, "stiff_vibrations_per_cm": [1838, 1873], "bonded_neighbours_Å": {"Ti80": "N92 2.01, N67 2.06, N102 2.12, N93 2.14, N94 2.25, Cl109 2.63", "N94": "Si105 1.73, Ti60 2.17, Ti86 2.22, Ti81 2.22, Ti80 2.25, Ti82 2.25", "Si105": "H107 1.54, H106 1.54, N94 1.73, Cl108 2.22, Cl109 2.22", "Cl108": "Si105 2.22, Ti82 2.63", "Cl109": "Si105 2.22, Ti80 2.63"}, "bader_charges_e": {"Ti80": 1.84, "N94": -2.11, "Si105": 2.91, "Cl108": -0.77, "Cl109": -0.77, "sum over the atoms from the gas": -0.01}, "work_function_eV": 3.47, "dipole_e_Å": -0.6, "other_bonds_since_the_reactants": "Ti80–Cl109, Ti82–Cl108 and N94–Si105 formed"}, {"state": "the path's start", "is": "a minimum", "energy_eV": -1.74, "lengths_Å": {"Si105–Cl108": 2.25, "Si105–N100": 1.72, "Cl108–Ti90": 2.62}, "other_bonds_since_the_reactants": "Ti91–Cl109 formed"}, {"state": "intermediate 1", "is": "a minimum", "energy_eV": -1.76, "lengths_Å": {"Si105–Cl108": 2.53, "Si105–N100": 1.73, "Cl108–Ti90": 2.47}, "other_bonds_since_the_reactants": "Ti88–Si105, Ti88–H107 and Ti91–Cl109 formed"}, {"state": "the saddle", "is": "a saddle", "energy_eV": -1.44, "lengths_Å": {"Si105–Cl108": 3.91, "Si105–N100": 1.7, "Cl108–Ti90": 2.8}, "imaginary_wavenumber_per_cm": 60, "stiff_vibrations_per_cm": [1984, 2236], "bonded_neighbours_Å": {"Ti90": "N98 2.00, N77 2.07, N99 2.12, N103 2.15, N100 2.27, Cl108 2.80", "N100": "Si105 1.70, Ti87 2.25, Ti90 2.27, Ti91 2.29, Ti88 2.29, Ti65 2.33", "Si105": "H106 1.48, H107 1.52, N100 1.70, Cl109 2.09, Ti88 2.72", "Cl108": "Ti85 2.65, Ti90 2.80"}, "bader_charges_e": {"Ti90": 1.86, "N100": -2.17, "Si105": 2.91, "Cl108": -0.75, "sum over the atoms from the gas": -0.02}, "work_function_eV": 3.62, "dipole_e_Å": -0.7, "other_bonds_since_the_reactants": "Ti85–Cl108, Ti88–Si105, Ti88–H107 and Ti91–Cl109 formed"}, {"state": "the path's end", "is": "a minimum", "energy_eV": -1.66, "lengths_Å": {"Si105–Cl108": 5.08, "Si105–N100": 1.7, "Cl108–Ti90": 3.83}, "stiff_vibrations_per_cm": [2006, 2213], "bonded_neighbours_Å": {"Ti90": "N77 2.00, N98 2.01, N99 2.11, N103 2.14, N100 2.24", "N100": "Si105 1.70, Ti90 2.24, Ti87 2.26, Ti91 2.28, Ti88 2.29, Ti65 2.35", "Si105": "H106 1.48, H107 1.52, N100 1.70, Cl109 2.09, Ti88 2.72", "Cl108": "Ti85 2.36"}, "bader_charges_e": {"Ti90": 1.83, "N100": -2.18, "Si105": 2.9, "Cl108": -0.72, "sum over the atoms from the gas": 0.0}, "work_function_eV": 3.67, "dipole_e_Å": -0.73, "other_bonds_since_the_reactants": "Ti85–Cl108, Ti88–Si105 and Ti91–Cl109 formed"}]}, "structures": {"about": "Positions in Å of the reacting groups and the atoms that hold them, with the vacuum along +z. The slab is periodic in its plane, so two bonded atoms may be printed a cell apart. The minima and saddles are r²SCAN+rVV10's.", "the path's start": "Ti65 5.39 5.38 10.28; N77 5.80 3.32 10.25; Ti85 4.13 0.80 12.23; Ti87 3.19 4.95 12.27; Ti88 4.95 7.58 12.27; Ti90 5.81 3.19 12.31; Ti91 7.58 5.82 12.31; N98 6.22 1.22 12.39; N99 3.71 2.89 12.35; N100 5.40 5.37 12.49; N103 7.89 3.72 12.36; Si105 5.20 5.51 14.19; H106 3.70 5.18 14.38; H107 4.94 7.02 14.38; Cl108 5.59 3.41 14.91; Cl109 7.29 5.95 14.90", "the saddle": "Ti65 5.39 5.38 10.29; N77 5.79 3.32 10.27; Ti85 4.15 0.83 12.36; Ti87 3.19 4.95 12.23; Ti88 4.95 7.59 12.26; Ti90 5.79 3.15 12.33; Ti91 7.58 5.79 12.29; N98 6.27 1.21 12.27; N99 3.68 2.93 12.26; N100 5.36 5.36 12.62; N103 7.87 3.70 12.38; Si105 5.32 5.79 14.27; H106 4.36 5.06 15.14; H107 5.02 7.28 14.38; Cl108 4.88 1.92 14.67; Cl109 7.24 5.64 15.08", "the path's end": "Ti65 5.38 5.39 10.28; N77 5.80 3.32 10.25; Ti85 4.13 0.80 12.45; Ti87 3.19 4.95 12.23; Ti88 4.95 7.57 12.25; Ti90 5.81 3.20 12.24; Ti91 7.59 5.80 12.28; N98 6.23 1.24 12.34; N99 3.72 2.92 12.34; N100 5.38 5.36 12.62; N103 7.88 3.71 12.37; Si105 5.34 5.79 14.27; H106 4.42 5.01 15.13; H107 5.01 7.26 14.40; Cl108 4.17 0.87 14.81; Cl109 7.26 5.66 15.08"}, "notes_on_the_results": {"doubts": ["The program warned of the electronic state or energy of the lowest product (density in vacuum).", "The program warned of the lowest product in rev-vdW-DF2 (density in vacuum).", "The program warned of the lowest product in RPBE (density in vacuum).", "The program warned of the electronic state or energy of intermediate 1 (density in vacuum).", "The program warned of the electronic state or energy of the saddle (density in vacuum).", "The program warned of the electronic state or energy of the path's end (density in vacuum)."]}, "run_times": ["search for the step's paths with the learned potential PET-MAD and D3(BJ) (109 atoms): 3,380 s on 16 vCPUs (AMD EPYC).", "first guesses at the step's saddles with the learned potential PET-MAD and D3(BJ) (109 atoms): 283 s on 16 vCPUs (AMD EPYC).", "searches for saddles and their ends with a learned potential, and not DFT, 3 runs (109 atoms): 27 to 351 s each on one shared H100.", "turning groups about their bonds, with no energies: 2 s on 4 vCPUs (AMD EPYC).", "relaxations with a learned potential, and not DFT, 2 runs (109 atoms): 19 to 55 s each on one shared H100.", "checks of the proposed structures with the learned potential PET-MAD and D3(BJ), 2 runs (109 atoms): 21 to 104 s each on 8 vCPUs (AMD EPYC).", "r²SCAN+rVV10 relaxation in our DFT code, with the learned potential PET-MAD choosing the steps, 8 runs (104 to 109 atoms): 141 to 1,120 s each on 16 vCPUs (AMD EPYC, Intel Xeon).", "r²SCAN+rVV10 single point in our DFT code, with a search for lower electronic states, 12 runs (104 to 109 atoms): 651 to 2,050 s each on 16 vCPUs (AMD EPYC, Intel Xeon).", "r²SCAN+rVV10 relaxation of a molecule in our DFT code, with the learned potential PET-MAD choosing the steps (5 atoms): 16 s on 8 vCPUs (AMD EPYC).", "r²SCAN+rVV10 single point of a molecule in our DFT code, with a search for lower electronic states (5 atoms): 19 s on 8 vCPUs (AMD EPYC).", "r²SCAN+rVV10 search for saddles and their ends in our DFT code, with the learned potential PET-MAD choosing the steps (109 atoms): 14,792 s on 16 vCPUs (AMD EPYC).", "search for the lowest product with the learned potential PET-MAD and D3(BJ) (109 atoms): 355 s on 16 vCPUs (AMD EPYC).", "rev-vdW-DF2 single point in our DFT code, with a search for lower electronic states, 2 runs (104 to 109 atoms): 488 to 876 s each on 16 vCPUs (AMD EPYC, Intel Xeon).", "RPBE single point in our DFT code, with a search for lower electronic states, 2 runs (104 to 109 atoms): 315 to 362 s each on 16 vCPUs (AMD EPYC).", "rev-vdW-DF2 single point of a molecule in our DFT code, with a search for lower electronic states (5 atoms): 14 s on 8 vCPUs (AMD EPYC).", "RPBE single point of a molecule in our DFT code, with a search for lower electronic states (5 atoms): 9 s on 8 vCPUs (AMD EPYC).", "rev-vdW-DF2 single points on 3 structures in our DFT code, with a search for lower electronic states (109 atoms): 1,018 s on 16 vCPUs (AMD EPYC).", "RPBE single points on 3 structures in our DFT code, with a search for lower electronic states (109 atoms): 2,181 s on 16 vCPUs (Intel Xeon).", "r²SCAN+rVV10 force constants by finite differences in our DFT code, 4 runs (104 to 109 atoms): 1,981 to 3,432 s each on 16 vCPUs (AMD EPYC, Intel Xeon).", "r²SCAN+rVV10 force constants by finite differences in our DFT code (5 atoms): 112 s on 8 vCPUs (AMD EPYC)."]}